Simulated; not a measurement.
{"series": "The Zr adatom on ZrAl (CrB type)", "what_changes": "the face", "about": "These values are gathered from the members' own records, and the series may have further members that aren't given here. A pair of members is compared in the methods that have both. The methods disagree on it if two put it in opposite orders, each by more than any stated margin, and it's otherwise too close to tell if one is within that margin. Signs are counted likewise. A percentage is null where the mean size is within the margin. Agreement between methods doesn't show that they're right.", "quantities": [{"quantity": "its migration barrier in the easiest direction, in eV", "methods_and_checks": ["Plane-wave DFT, on the structures of each member's meta-GGA, which began from a learned potential's search. PBEsol and RPBE are single points. A migration barrier is the highest saddle of the lowest route found on which the defect advances without end, over the lowest form that has the same atoms, which needn't lie on that route. The faces are bare and relaxed, and are ideal cuts unless a note says otherwise. A plane's energy here is the mean of an ideal cut's two sides, so a single face of another plane can be lower. This method missed its lab check. The main method differed from 11 measured barriers of a metal's own adatom, on faces of Al, Cu, Ir, Rh and W, by 22% on average (9 too high), and gave no value for 1 more. Our limit for passing is 20%. Vacancies, formation energies and compounds' faces are unchecked."], "members": [{"member": "(001)", "note": "Its cell has 60 sites. In r²SCAN the Zr adatom on (001) rests at 0 K as Zr on Al's site and Al adatom, which is 1.00 eV lower, and its barrier counts from there. From the route's own lowest form its barrier is 1.18 eV in r²SCAN. Some of its structures, but not all, have moments on the slab's held underside, and their magnetism lowers them by up to 0.12 eV in r²SCAN. So that much of its energies' differences may not be the defect's own. The search found other magnetic states, lower by up to 0.14 eV in r²SCAN. Their energies are used, but their structures weren't relaxed again. r²SCAN tends to overstate metals' magnetism. In r²SCAN the Al adatom on (001) forms for under 0.15 eV, so in equilibrium this face wouldn't stay as it was cut. In r²SCAN the Zr adatom on (001) forms for under 0.15 eV, so in equilibrium this face wouldn't stay as it was cut.", "r²SCAN": 1.71, "PBEsol": 1.59, "RPBE": 1.53}, {"member": "(111)"}]}]}